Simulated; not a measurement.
{"formula": "Mn4InC2As", "space_group": "P-6m2", "property": "orbital make-up of the electronic states", "method": {"name": "r²SCAN, with Löwdin's projections of the states", "program": "our DFT code", "known_error": "In our tests on 61 crystals, our DFT code and VASP agreed within 0.05 eV on a centre and 1 point on a share nine times in ten, but another choice of orbitals often changes a share by 10 to 60% of itself, and typically moves a centre by 0.1 eV, or by 0.3 for an early metal's d and 0.7 for a metal's p."}, "notes": ["Our DFT code projects the states on free atoms' orbitals, made orthogonal by Löwdin's method, and our own script averages over energy, so counts and shares are approximate.", "A shell's centre is the mean energy of the middle 80% of its filled states, over all its element's atoms, and its marks are the means around their 10% and 90% points. Its count includes its share of the bonds, so a formally empty shell has one too.", "Densities of states are of both spins, and are converged to about 5%, except beside narrow peaks and in dips. Those at the Fermi level are averaged over about 0.1 eV, so beside a steep edge they take in its tail.", "The rest of the states lies in shells that aren't named, such as most elements' outer s, or in no orbital, as between the atoms. Most metals' empty p shells aren't projected on, so their neighbours' counts and shares take in part of that weight.", "These states are calculated without spin–orbit coupling, which would split In 5p.", "The remaining notes are on the crystal's structure and ground state.", "r²SCAN can give a metal moments that are too large, or that the real one lacks, and can choose the wrong order."], "structure": {"cell": {"a": 3.041, "c": 12.104}, "sites": [["Mn", "2g", 0, 0, 0.354], ["Mn", "2h", "1/3", "2/3", 0.1879], ["In", "1a", 0, 0, 0], ["C", "2i", "2/3", "1/3", 0.2619], ["As", "1d", "1/3", "2/3", 0.5]], "relaxed_in": "r²SCAN", "starting_structure": "a calculated one from the Open Quantum Materials Database"}, "values": {"filled_shells": {"Mn 3d": {"electrons_per_atom": 5.6, "centre_eV": -2.93, "lower_mark_eV": -5.5, "upper_mark_eV": -0.8}, "In 5s": {"electrons_per_atom": 1.1, "centre_eV": -6.28, "lower_mark_eV": -9.6, "upper_mark_eV": -2.6}, "In 5p": {"electrons_per_atom": 2.3, "centre_eV": -3.93, "lower_mark_eV": null, "upper_mark_eV": -1.2}, "C 2p": {"electrons_per_atom": 3.4, "centre_eV": -5.01, "lower_mark_eV": -6.8, "upper_mark_eV": -2.3}, "As 4s": {"electrons_per_atom": 1.7, "centre_eV": -12.18, "lower_mark_eV": -14.4, "upper_mark_eV": -7.6}, "As 4p": {"electrons_per_atom": 3.7, "centre_eV": -4.63, "lower_mark_eV": -8.2, "upper_mark_eV": -1.5}}, "states_at_the_fermi_level_per_eV_per_atom": 0.16, "mean_states_per_eV_per_atom_in_ranges_from_the_fermi_level": {"−1.5 to 0 eV": 0.5, "−0.3 to 0 eV": 0.32, "0 to 0.3 eV": 0.098, "0 to 1.5 eV": 0.67}, "shares_at_the_fermi_level_percent": {"Mn 3d": 76, "As 4p": 8, "In 5p": 5, "C 2p": 4, "As 4s": 2, "the rest": 5}, "states_at_the_fermi_level_per_eV_per_atom_of_its_element": {"Mn 3d": 0.24, "In 5s": 0.005, "In 5p": 0.062, "C 2p": 0.028, "As 4s": 0.024, "As 4p": 0.097}}, "ground_state": {"method": "r²SCAN", "program": "our DFT code", "energy_above_hull_meV_per_atom": 126, "magnetic_order": "antiferromagnetic"}, "notes_on_the_results": {"notes": ["Part of In 5p lies far down, among the s bands, which pull its lower mark down to −8.6 eV, so that isn't given as a value.", "Energies are from the Fermi level, and states are counted down to −12 eV, or −17 for In 5s, In 5p, C 2p, As 4s and As 4p. A shell may have gaps between its marks, so its centre is a mean and needn't be a level. Weight in a distant band can pull a mark far out, and the centre too.", "Within 1.5 eV of the Fermi level the density of states, per eV and atom and averaged over about 0.1 eV, is highest (1.18) at +1.10 eV. Within 1.5 eV of the Fermi level it is lowest (0.092) at +0.15 eV."]}, "run_times": {"this_property": ["Our DFT code, r²SCAN single point with density of states (8 atoms, 507 k-points, 3,750-point k-mesh for the density of states, spin-polarised): 1.8 min on 16 vCPUs (Intel Xeon)."]}}